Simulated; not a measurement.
{"formula": "Ba2SmInSe5", "space_group": "Cmc2_1", "property": "the gap and the moments in a hybrid functional", "method": {"name": "a hybrid functional, starting from the crystal as relaxed in r²SCAN+rVV10", "program": "dft", "settings": {"hybrid": "B3LYP"}, "run_in": "B3LYP", "as_run": ["The DFT code calculated the crystal as relaxed in r²SCAN+rVV10, with no atom moved, in B3LYP, which has 20% exact exchange at every range, with parameters fitted to molecules."], "in_general": "Bands and any moments are made self-consistent in the hybrid from the ground state's magnetic order, with atoms held and without spin–orbit coupling. The less a crystal screens, the more exact exchange it needs. In our tests against 125 nonmagnetic solids' measured gaps, HSE06 was mostly nearer where PBE0 gave under 5 eV, which averaged 0.5 too wide. PBE0 was nearer above. Beyond 6.5 eV both fell short. The DFT code gives the levels and the moments, and our own scripts find the band edges among them.", "caveats": ["The 4f electrons of Sm are held in the core, so these bands lack their levels, some of which may really lie inside a gap.", "Our PAW files hold the 4f electrons of Sm in the core, as those of a trivalent ion, so its 4f moments and levels are left out unless a method treats that shell by name."]}, "notes": ["The DFT code calculated the crystal as relaxed in r²SCAN+rVV10, with no atom moved, in B3LYP, which has 20% exact exchange at every range, with parameters fitted to molecules.", "The 4f electrons of Sm are held in the core, so these bands lack their levels, some of which may really lie inside a gap."], "values": {"band_gap_by_B3LYP_in_eV": 2.27}, "structure": {"cell": {"a": 4.302, "b": 18.905, "c": 13.325}, "sites": [["Ba", "4a", 0, 0.1164, 0], ["Ba", "4a", 0, 0.1312, 0.3675], ["Sm", "4a", 0, 0.211, 0.6646], ["In", "4a", 0, 0.4486, 0.2449], ["Se", "4a", 0, 0.0481, 0.6322], ["Se", "4a", 0, 0.2909, 0.021], ["Se", "4a", 0, 0.3143, 0.3158], ["Se", "4a", 0, 0.3588, 0.6813], ["Se", "4a", 0, 0.4948, 0.9166]], "relaxed_in": "r²SCAN+rVV10", "starting_structure": "a measured one from the Crystallography Open Database"}, "notes_on_the_results": {"notes": ["Band gap (B3LYP): 2.27 eV, direct, at Γ. r²SCAN+rVV10's own gap is 1.51 eV, and direct."]}, "run_times": {"this_calculation": ["B3LYP single point with band energies (18 atoms, 20 k-points, bands at 2 k-points): 99 s on 32 vCPUs (AMD EPYC)."]}}